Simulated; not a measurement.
{"formula": "Ca4TiN4", "space_group": "P-1", "property": "point defect", "of": {"defect": "S on N's site", "site": ["N", "2i", 0.1186, 0.1674, 0.5718]}, "method": {"name": "HSE06 supercell at one k-point, with the atoms held where r²SCAN left them after a search in PBEsol, and corrected for its size", "program": "VASP 6.6.1, with our DFT code for the band gap and the permittivities, and pydefect 0.10.1 for the correction", "known_error": "Twenty donors' levels were 0.13 eV from measured ones on average, but the eight deeper than 0.1 eV were 0.3 off and the worst 1.2."}, "notes": ["Only the nearest neighbours are listed, so longer bonds may be left out.", "The remaining notes are on the crystal's structure and ground state.", "The gap in r²SCAN is typically 20 to 30% too narrow, by our tests."], "caution": "Some of these results are doubtful; see the notes after them.", "structure": {"cell": {"a": 5.972, "b": 6.009, "c": 8.957, "alpha": 71.69, "beta": 79.55, "gamma": 67.97}, "sites": [["Ca", "2i", 0.2287, 0.4204, 0.3231], ["Ca", "2i", 0.2358, 0.9543, 0.1063], ["Ca", "2i", 0.2611, 0.7703, 0.5189], ["Ca", "2i", 0.2706, 0.5191, 0.9274], ["Ti", "2i", 0.284, 0.1523, 0.7435], ["N", "2i", 0.0294, 0.2916, 0.8898], ["N", "2i", 0.1186, 0.1674, 0.5718], ["N", "2i", 0.482, 0.3649, 0.696], ["N", "2i", 0.487, 0.824, 0.8639]], "relaxed_in": "r²SCAN", "starting_structure": "a measured one from the Crystallography Open Database"}, "values": {"host_band_gap_eV": 2.48, "stable_charges": [1, 0], "further_charges_may_be_stable": true, "transition_levels": [{"charges": "+1/0", "above_valence_band_eV": 2.45, "below_conduction_band_eV": 0.03, "kind": "shallow donor"}]}, "ground_state": {"method": "r²SCAN", "program": "our DFT code", "energy_above_hull_meV_per_atom": 0, "magnetic_order": "none"}, "notes_on_the_results": {"notes": ["Charges from +1 to −1 were calculated, in a supercell of 54 atoms whose images lie 9.8 Å apart. There, at one mean-value k-point, away from Γ, VASP relaxed eleven defect structures with PBEsol, and then, with r²SCAN, the best at each charge that the defect held. A relaxation stops, often at its first step in the second functional, once it is predicted to gain under 4 meV more in the first or 8 meV in the second, and that gain is counted. One that runs out of steps may have up to 50 meV left. The size correction (after Kumagai and Oba) uses a static permittivity of 14.0 to 18.1 by axis. Of three sites it is on the one that is lowest at a charge of +1, by 0.62 and 0.75 eV in PBEsol. Its other charges were started only there, and on another site its levels may differ. Of the four sites that N has, only three were calculated.", "VASP then ran HSE06 on two of the defect's structures and on the perfect cell, with the atoms held. Those are the states that were stable in r²SCAN or might become so, and the hybrid hasn't tested any other charge. The valence-band top is the perfect cell's highest level, moved by r²SCAN's step from its k-point to the true top, and the gap of 2.5 eV is HSE06's by our DFT code.", "As the Fermi level rises through the gap, the defect's charge goes from +1 to 0. (+1/0) is shallow: no deeper state of its electron was found, and a hydrogen-like model with a calculated band mass of 0.56 free-electron masses binds it by roughly 0.031 eV. No negative state was found to be stable in the gap (but no starting structure put a second electron into the first one's distortion).", "Counting from the valence-band top, the study from r²SCAN's energies, in the same gap, has (+1/0) at 2.43 eV. That study's energy at a charge of 0 isn't plain r²SCAN's, whose self-interaction tends to spread a carrier. The trapped electron's energy is taken from its orbital, as calculated in the same structure without that carrier. Not all of that study's levels are settled.", "At a charge of +1, it has 1 Ti at 2.33 Å and 4 Ca at 2.62 to 2.93 Å, where N had 1 Ti at 1.94 Å and 4 Ca at 2.38 to 2.87 Å, and lies 0.3 Å off the site.", "At a charge of −1 the extra electrons spread widely from each of the search's usual starting structures that settled in PBEsol, whose conduction band lies too low. So three distorted starting structures were relaxed again at a k-point where that band lies 0.13 eV higher. None gave a settled structure with those electrons localised in the gap. A DX centre isn't ruled out.", "A shallow level's depth isn't the hybrid's own, since the model takes its mass and permittivity from the study in r²SCAN. HSE06 often makes so wide a gap too narrow, by a few tenths of an eV or, in the widest, by over 2 eV, so levels may lie further from one edge or both than is given, and one just inside the true gap may be missed."]}, "run_times": {"this_property": ["Our DFT code, r²SCAN single point (18 atoms, 32 k-points): 10 s on 4 vCPUs (AMD EPYC).", "Our DFT code, HSE06 single point (18 atoms, 32 k-points): 2.0 min on 16 vCPUs (AMD EPYC).", "Our DFT code, r²SCAN single point with band energies (18 atoms, 75 k-points, bands at 4 k-points): 7 s on 16 vCPUs (AMD EPYC).", "Our DFT code, r²SCAN DFPT Γ-point phonons, permittivity and Born charges with their ground state (18 atoms, 60 k-points, further k-points of its own for the field's response): 84 s on 16 vCPUs (AMD EPYC).", "pydefect, finite-size charge corrections, 14 runs: 2 to 3 s each on 4 vCPUs, summing to 33 s.", "Its runs, timed or not, include those on the perfect crystal, and the semilocal search for the defect's structures."]}}